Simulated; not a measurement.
{"material": "Fd-3m LaRh₂(100) on I4/mmm NbGa₃(001)", "family": "joints between two conductors", "design": {"substrate": "NbGa3", "film": "LaRh2", "fit": 1}, "method": "One abrupt interface between two stoichiometric slabs in vacuum, at 0 K, with the film strained to the substrate. Indices are on the axes of each space group's standard setting. Each crystal was relaxed beforehand in r²SCAN+rVV10 in VASP. The learned potential PET-MAD ranked its faces and endings, and with D3 chose the arrangement, and but for magnetic metals and some other magnets set the film's thinning and inner displacements and each slab's far face, which DFT holds as they are. r²SCAN+rVV10 in our DFT code (PAW, 480 eV, dipole correction) relaxed up to 6 Å on each side of the interface, and the same atoms of each slab alone, for up to three pairs of endings. The values are those of the pair with the highest work of separation less the cost of its two cuts, which is the potential's less what the bare slabs gain in DFT.", "check_against_measurements": {"summary": "The works were compared with published values for 30 pairs. The 6 pairs of solid elements, whose values rest on estimated surface energies, were 0.27 J/m² off (root mean square), but the 24 of a metal on a carbide, nitride or boride, mostly measured as liquid drops and then raised by 28% (the median by which the solid metals' calculated surface energies exceed their liquids' measured surface tensions), were 1.3 J/m² too high on average, and their differences hardly beat predicting none (1.15 against 1.26 J/m²). The work functions of 41 faces, nearly all of elements, were 0.31 eV off, and 0.11 eV too low on average. Works between other compounds, and the distance, are unchecked. About a fifth of the library was added after this comparison: most of its magnets, ordered alloys and semimetals, every crystal of over 24 atoms, and those with Pr, Nd or a noble gas.", "properties": {"work of separation": {"bar": "missed, with an error in a change of 1.18 J/m², against a bar of 0.45 and 1.44 for predicting no change", "least_change_taken_as_resolved": "1.45 J/m²"}, "contact potential": {"bar": "missed, with an error in a change of 0.41 eV, against a bar of 0.30 and 0.82 for predicting no change", "least_change_taken_as_resolved": "0.45 eV"}}}, "warnings": ["Nothing tests how far the two crystals would react in time, or whether this interface could be grown. Other faces, endings or oxygen contents can give very different values."], "substrate": {"formula": "NbGa3", "space_group": "I4/mmm", "lattice_lengths_A": [3.779, 3.779, 8.69], "face": "(001)", "cells_in_the_ending": 1, "outer_planes_before_relaxing": "Ga₂, NbGa at 2.2 Å", "on_the_relaxed_bare_face": "each element's outermost atom lies at a depth of 0.0 Å for Ga and 2.3 Å for Nb", "bare_work_function_eV": 4.68}, "film": {"formula": "LaRh2", "space_group": "Fd-3m", "lattice_lengths_A": [7.628, 7.628, 7.628], "face": "(100)", "cells_in_the_ending": 1, "outer_planes_before_relaxing": "Rh₂, La at 1.0 Å, Rh₂ at 1.9 Å, La at 2.9 Å", "on_the_relaxed_bare_face": "each element's outermost atom lies at a depth of 0.0 Å for Rh and 0.3 Å for La", "note": "The lattice lengths are the unstrained crystal's, and the bare levels the strained film's.", "bare_work_function_eV": 3.92}, "fit": "1 cell of LaRh₂(100) on 2 of NbGa₃(001), with [01-1] along [110], in 28.6 Å² and 45 atoms; the film is strained by −0.9% and −0.9% in the plane and +1.3% along its normal", "values": {"work_of_separation_J_per_m2": 3.74, "shortest_distance_across_A": 2.49, "contact_potential_eV": -0.76}, "standard_errors": {"work_of_separation_J_per_m2": 0.14, "contact_potential_eV": 0.12, "shortest_distance_across_A": 0.02}, "definitions": {"work_of_separation_J_per_m2": "The energy to part the interface into two relaxed slabs, with the film still strained.", "shortest_distance_across_A": "The shortest distance between an atom of the substrate and one of the film.", "contact_potential_eV": "The film's work function less the substrate's, on the bare faces that join.", "standard_errors": "Rough allowances for tied endings, a field in a slab, charge in r²SCAN's bands or a semimetal's gap on the k-mesh. They aren't statistical, and leave out the method's own error."}, "search": ["the learned potential PET-MAD, with D3's dispersion, relaxed 48 placings of 6 pairs of endings, and has a work of separation of 3.73 J/m² for this one", "NbGa₃ ends, before relaxing and in one cell of its face, in Ga₂, NbGa at 2.2 Å", "LaRh₂ ends, before relaxing and in one cell of its face, in Rh₂, La at 1.0 Å, Rh₂ at 1.9 Å, La at 2.9 Å"], "other_endings": ["in the same DFT with NbGa₃ ending in NbGa, Ga₂ at 2.2 Å, which ranks 0.30 J/m² behind: contact potential −0.52 eV and work of separation 3.45 J/m², with a bare work function of 4.44 eV for NbGa₃ and Rh–Ga nearest across (its joined cell's furthest atom, of Ga, moved 0.69 Å)", "in the same DFT with LaRh₂ ending in Rh, La at 1.0 Å, Rh₂ at 1.9 Å, La at 2.9 Å (the cut goes through a plane of Rh₂, and leaves it partly filled, with Rh), which ranks 0.98 J/m² behind: contact potential −1.40 eV and work of separation 2.93 J/m², with a bare work function of 3.28 eV for LaRh₂ and Rh–Ga nearest across (its joined cell's furthest atom, of Ga, moved 0.26 Å)", "another pair of endings ties with the first, in this ranking or in the potential's alone, so its values could have come first"], "bonding": "shortest distance across 2.49 Å (Rh–Ga, the film's atom first); contacts within 1.17 times their covalent radii and 0.7 Å of both atoms' shortest: Rh–Ga 28.0 per nm² at 2.49–2.64 Å, La–Ga 7.0 per nm² at 3.08 Å", "structure": {"cell_A": [[3.779, 3.779, 0.0], [-3.779, 3.779, 0.0], [0.0, 0.0, 40.32]], "symbols": "Nb Ga Ga Ga Nb Ga Ga Ga Nb Ga Ga Ga Nb Ga Ga Ga Nb Ga Ga Ga Nb Ga Ga Ga La Rh Rh La Rh Rh La Rh Rh La Rh Rh La Rh Rh La Rh Rh La Rh Rh", "substrate_atoms": 24, "positions_from_the_learned_potential_A": [[-1.88, 5.67, 7.89], [-3.77, 3.77, 7.41], [1.89, 3.78, 9.92], [0.0, 5.67, 9.92], [-3.78, 3.78, 12.18], [-1.89, 5.67, 12.04], [-0.01, 5.67, 14.3], [1.89, 3.78, 14.3], [-1.9, 5.66, 16.43], [-3.77, 3.78, 16.52], [1.88, 3.75, 18.54], [-0.02, 5.66, 18.53], [-1.88, 1.89, 7.89], [0.01, 3.77, 7.41], [-1.88, 3.78, 9.92], [0.0, 1.89, 9.92], [0.0, 3.78, 12.18], [-1.89, 1.89, 12.04], [0.0, 1.89, 14.29], [-1.9, 3.78, 14.29], [-1.88, 1.9, 16.51], [-0.0, 3.77, 16.44], [-1.87, 3.68, 18.73], [-0.09, 1.91, 18.74], [0.44, 1.43, 32.91], [1.88, 5.62, 31.87], [0.1, 3.76, 31.9], [-0.84, 6.51, 30.91], [-1.9, 3.85, 30.07], [-0.03, 1.94, 29.92], [1.02, 4.68, 28.96], [-1.85, 5.67, 28.06], [-3.73, 3.78, 28.06], [-0.91, 2.85, 27.07], [1.92, 3.79, 26.11], [0.03, 5.68, 26.11], [-2.8, 4.72, 25.12], [-1.86, 1.89, 24.17], [0.03, 3.79, 24.19], [-0.93, 6.63, 23.19], [-1.85, 3.8, 22.25], [0.04, 1.91, 22.26], [0.95, 4.72, 21.28], [-1.91, 5.63, 20.21], [-0.02, 7.54, 20.37]], "relaxed_positions_A": [[-1.88, 5.67, 7.89], [-3.77, 3.77, 7.41], [1.89, 3.78, 9.92], [0.0, 5.67, 9.92], [-3.78, 3.78, 12.18], [-1.89, 5.67, 12.04], [-0.0, 5.67, 14.31], [1.9, 3.77, 14.31], [-1.9, 5.65, 16.48], [-3.78, 3.78, 16.56], [1.88, 3.75, 18.59], [-0.02, 5.66, 18.58], [-1.88, 1.89, 7.89], [0.01, 3.77, 7.41], [-1.88, 3.78, 9.92], [0.0, 1.89, 9.92], [0.0, 3.78, 12.18], [-1.89, 1.89, 12.04], [0.0, 1.88, 14.3], [-1.89, 3.78, 14.3], [-1.89, 1.89, 16.54], [-0.0, 3.77, 16.44], [-1.85, 3.72, 18.77], [-0.05, 1.92, 18.76], [0.4, 1.42, 32.95], [1.85, 5.6, 31.91], [0.07, 3.74, 31.95], [-0.87, 6.5, 30.95], [-1.93, 3.83, 30.11], [-0.06, 1.92, 29.96], [0.99, 4.67, 29.0], [-1.88, 5.66, 28.1], [-3.76, 3.76, 28.1], [-0.94, 2.83, 27.11], [1.89, 3.78, 26.15], [-0.0, 5.67, 26.15], [-2.82, 4.73, 25.16], [-1.88, 1.89, 24.22], [0.01, 3.78, 24.23], [-0.93, 6.63, 23.25], [-1.84, 3.82, 22.29], [0.04, 1.94, 22.28], [0.99, 4.77, 21.35], [-1.89, 5.66, 20.33], [0.01, 7.56, 20.4]], "largest_force_eV_per_A": 0.037}, "run_times": ["structure search with the learned potential PET-MAD and D3 (45 atoms): 173 s on 16 vCPUs (AMD EPYC).", "r²SCAN+rVV10 relaxation of a slab in our DFT code, 7 runs (21 to 45 atoms): 42 to 242 s each on 16 vCPUs (AMD EPYC, Intel Xeon).", "r²SCAN+rVV10 single point of a slab in our DFT code, 7 runs (21 to 45 atoms): 16 to 89 s each on 16 vCPUs (AMD EPYC, Intel Xeon)."]}